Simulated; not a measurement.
{"formula": "Ca3Ga2Sn2", "space_group": "C2/m", "property": "electric field gradients and quadrupole couplings", "method": {"name": "r²SCAN", "program": "dft", "known_error": "In our tests on 74 crystals, 83 quadrupole couplings of various elements lay typically 10% from the measured ones, and within 25% four times in five, though small ones can be far off."}, "notes": ["The gradients are for atoms at rest. Vzz is the tensor's principal value of largest size. A coupling is the size of eQVzz/h, for the isotope's tabulated quadrupole moment Q (Stone, IAEA, INDC(NDS)-0833, 2021). A site's number counts its element's sites in the structure's order.", "Spin–orbit coupling is left out, which can move the gradients at and beside Sn. In our tests it moved some heavy elements' by next to nothing, and Bi's in Bi₂Se₃ by over half."], "caution": "Some of these results are doubtful; see the notes after them.", "structure": {"cell": {"a": 11.476, "b": 4.407, "c": 8.22, "beta": 114.68}, "sites": [["Ca", "2a", 0, 0, 0], ["Ca", "4i", 0.1808, 0, 0.6435], ["Ga", "4i", 0.3052, 0, 0.0549], ["Sn", "4i", 0.4674, 0, 0.6617]], "relaxed_in": "r²SCAN", "starting_structure": "a calculated one from the Alexandria database"}, "values": {"sites": {"Ca1": {"Vzz_1e21_V_per_m2": 1.13, "asymmetry": 0.17, "isotope": "43Ca", "quadrupole_coupling_size_MHz": 1.11, "highest_NQR_line_MHz": 0.237}, "Ca2": {"Vzz_1e21_V_per_m2": -1.36, "asymmetry": 0.4, "isotope": "43Ca", "quadrupole_coupling_size_MHz": 1.34, "highest_NQR_line_MHz": 0.283}, "Ga": {"Vzz_1e21_V_per_m2": 1.49, "asymmetry": 0.39, "Vzz_axis": "along a", "isotope": "69Ga", "quadrupole_coupling_size_MHz": 6.16, "highest_NQR_line_MHz": 3.16}, "Sn": {"Vzz_1e21_V_per_m2": 14.8, "asymmetry": 0.33}}}, "ground_state": {"method": "r²SCAN", "program": "dft", "energy_above_hull_meV_per_atom": 37, "magnetic_order": "none"}, "notes_on_the_results": {"notes": ["By Löwdin's projections, Ga's p orbital along the axis of Vzz holds 0.85 electrons, and the two across it 0.82 each on average. These counts move charge from anions to cations, so they compare only between sites with like neighbours, and to about 0.03 electron. In our tests an imbalance of under 0.2 electron followed the gradient poorly.", "At Ca1, Ca2 and Sn, a coarser mesh of k-points may change the gradient by up to a quarter, or by 0.04 × 10²¹ V/m² where it is small.", "The remaining notes are on the crystal's structure and ground state.", "Another structure of this formula, one from OQMD in space group Immm, lies 27 meV per atom below the crystal."]}, "run_times": {"this_property": ["r²SCAN single point with electric field gradients, 2 runs (7 atoms): 9 s (960 k-points) and 26 s (2,112 k-points) on 16 vCPUs (AMD EPYC).", "r²SCAN single point (7 atoms, 480 k-points): 15 s on 16 vCPUs (Intel Xeon).", "Together these used 13 vCPU-minutes."]}}